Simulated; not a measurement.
{"formula": "Ta2FePd9", "space_group": "P4/mmm", "property": "magnetic ground state among collinear orders", "method": {"name": "r²SCAN", "program": "dft", "known_error": "On metals of V to Ni other than oxides and halides in our tests, it told rightly whether a magnet has a net moment or is an antiferromagnet in 82 of 96, made strong magnets' net moments 14% too large on average, and gave moments to 13 of 22 that have no magnetic order. Its competing phases and elements may have used any of our builds. Put on one zero, their energies agreed within 0.13 meV per atom in nine of ten, but about one magnetic run in fifty ended in another state."}, "notes": ["The moments are spins alone, and a site's is that within a sphere whose radius is about 0.4 of its atom's shortest bond.", "The values with spin–orbit coupling rest on a further run, with no atom moved and the spins started along c. All the others leave it out.", "r²SCAN puts the magnetic metals Cr, Fe and Co too low in energy beside many of their compounds, so one that has been made can seem unstable, most of all where that element is among its competing phases.", "Plain r²SCAN's moments in the antiferromagnetic metals that we tested were about right where the measured ones are large, but 1 to 2 μB too high where those are about 2 μB or less. Plain r²SCAN also gives moments, small or large, to many metals that have no magnetic order."], "caution": "Some of these results are doubtful; see the notes after them.", "structure": {"cell": {"a": 3.919, "c": 11.729}, "sites": [["Ta", "2g", 0, 0, 0.3247], ["Fe", "1a", 0, 0, 0], ["Pd", "1c", 0.5, 0.5, 0], ["Pd", "2e", 0, 0.5, 0.5], ["Pd", "2h", 0.5, 0.5, 0.336], ["Pd", "4i", 0, 0.5, 0.169]], "relaxed_in": "r²SCAN", "starting_structure": "a calculated one from the Alexandria database"}, "values": {"magnetic_order": "antiferromagnetic", "kind_of_order_is_decided_in_this_method": true, "net_moment_μB_per_formula_unit": 0.0, "site_moments_μB": {"Ta": [0.04, -0.04], "Fe": [3.45, -3.45]}, "with_spin_orbit": {"sizes_of_spin_moments_μB": {"Fe": 3.45}}, "without_it_on_the_same_k_points": {"sizes_of_spin_moments_μB": {"Fe": 3.45}}, "list_of_orders_from_another_structure_or_filling": [{"order": "the ground state's order (spins opposed in half of the Fe–Fe pairs at 3.92 Å and none at 11.74 Å)", "energy_meV_per_magnetic_atom": -153}, {"order": "spins opposed in half of the Fe–Fe pairs at 3.92 Å and all at 11.74 Å", "energy_meV_per_magnetic_atom": -153}, {"order": "spins opposed in none of the Fe–Fe pairs at 3.92 Å and all at 11.74 Å", "energy_meV_per_magnetic_atom": -28}, {"order": "spins opposed in all of the Fe–Fe pairs at 3.92 Å and all at 11.74 Å", "energy_meV_per_magnetic_atom": -9.9}, {"order": "parallel spins", "energy_meV_per_magnetic_atom": 0}]}, "ground_state": {"method": "r²SCAN", "program": "dft", "energy_above_hull_meV_per_atom": 32}, "notes_on_the_results": {"notes": ["By their coarse meshes of k-points, the list's energies can be several meV off.", "Spins are opposed in half of the Fe–Fe pairs at 3.92 Å and in all at 5.54 Å. The spins form alternating (100) layers, 3.9 Å apart.", "This is the lowest state found from seven collinear starts. The list's distances and energies, per Fe, are from rougher runs with fewer k-points, on the structure to which parallel spins first relaxed. With the two compared states relaxed and with the full k-points, this state lies 36 meV per Fe below parallel spins. The list leaves out further states, from −9.7 up.", "Parallel spins gain 126 meV per Fe by a distortion that changes the crystal's symmetry, to which an opposed order led, and the comparison allows for that.", "In its magnetic order, a distortion strains the crystal by up to 0.4%, which is averaged out in the structure that is given.", "The list is from before parallel spins gained 126 meV per Fe, so its differences hold much of that gain, and aren't couplings of the spins."]}}